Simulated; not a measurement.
{"formula": "HfTi3Pd12", "space_group": "P4/mmm", "property": "electric field gradients and quadrupole couplings", "method": {"name": "r²SCAN", "program": "our DFT code", "known_error": "In our tests on 74 crystals, 83 quadrupole couplings of various elements lay typically 10% from the measured ones, and within 25% four times in five, though small ones can be far off."}, "notes": ["The gradients are for atoms at rest. Vzz is the tensor's principal value of largest size. A coupling is the size of eQVzz/h, for the isotope's tabulated quadrupole moment Q (Stone, IAEA, INDC(NDS)-0833, 2021). A site's number counts its element's sites in the structure's order.", "Spin–orbit coupling is left out, which can move the gradients at and beside Hf. In our tests it moved some heavy elements' by next to nothing, and Bi's in Bi₂Se₃ by over half."], "caution": "Some of these results are doubtful; see the notes after them.", "values": {"sites": {"Hf": {"Vzz_1e21_V_per_m2": -0.4, "asymmetry": 0.0, "isotope": "177Hf", "quadrupole_coupling_size_MHz": 32.6, "highest_NQR_line_MHz": 6.98}, "Ti1": {"Vzz_1e21_V_per_m2": -0.05, "asymmetry": 0.0, "Vzz_axis": "along c", "isotope": "49Ti", "quadrupole_coupling_size_MHz": 0.306, "highest_NQR_line_MHz": 0.066}, "Ti2": {"Vzz_1e21_V_per_m2": 0.17, "asymmetry": 0.0, "Vzz_axis": "along c", "isotope": "49Ti", "quadrupole_coupling_size_MHz": 1.02, "highest_NQR_line_MHz": 0.218}, "Pd1": {"Vzz_1e21_V_per_m2": -10.3, "asymmetry": 0.0, "isotope": "105Pd", "quadrupole_coupling_size_MHz": 165, "highest_NQR_line_MHz": 49.5}, "Pd2": {"Vzz_1e21_V_per_m2": -8.02, "asymmetry": 0.0, "isotope": "105Pd", "quadrupole_coupling_size_MHz": 128, "highest_NQR_line_MHz": 38.4}, "Pd3": {"Vzz_1e21_V_per_m2": -7.88, "asymmetry": 0.0, "isotope": "105Pd", "quadrupole_coupling_size_MHz": 126, "highest_NQR_line_MHz": 37.7}, "Pd4": {"Vzz_1e21_V_per_m2": -8.96, "asymmetry": 0.06, "isotope": "105Pd", "quadrupole_coupling_size_MHz": 143, "highest_NQR_line_MHz": 42.9}, "Pd5": {"Vzz_1e21_V_per_m2": -8.11, "asymmetry": 0.07, "isotope": "105Pd", "quadrupole_coupling_size_MHz": 130, "highest_NQR_line_MHz": 38.8}}}, "structure": {"cell": {"a": 3.919, "c": 15.634}, "sites": [["Hf", "1a", 0, 0, 0], ["Ti", "1b", 0, 0, 0.5], ["Ti", "2g", 0, 0, 0.2535], ["Pd", "1c", 0.5, 0.5, 0], ["Pd", "1d", 0.5, 0.5, 0.5], ["Pd", "2h", 0.5, 0.5, 0.2527], ["Pd", "4i", 0, 0.5, 0.1291], ["Pd", "4i", 0, 0.5, 0.3762]], "relaxed_in": "r²SCAN", "starting_structure": "a calculated one from the Alexandria database"}, "ground_state": {"method": "r²SCAN", "program": "our DFT code", "energy_above_hull_meV_per_atom": 12, "magnetic_order": "none"}, "notes_on_the_results": {"notes": ["At Ti1, a coarser mesh of k-points changes the gradient by 44%.", "The gradient at Pd1, Pd2, Pd3, Pd4 and Pd5 is what is left of large parts that cancel. In our repeats of gradients over 0.3 × 10²¹ V/m² that passed our other checks, our DFT code's and VASP's sizes differed by over a quarter at 3 of 36 sites of Pd and 12 of 55 of Pt.", "At Hf, Pd1, Pd2, Pd3, Pd4 and Pd5, a coarser mesh of k-points may change the gradient by up to a quarter, or by 0.04 × 10²¹ V/m² where it is small."]}, "run_times": {"this_property": ["Our DFT code, r²SCAN single point with electric field gradients (16 atoms, 768 k-points): 24 s on 16 vCPUs (Intel Xeon).", "Our DFT code, r²SCAN single point with electric field gradients (16 atoms, 392 k-points): 80 s on 4 vCPUs (Intel Xeon).", "Together these used 12 vCPU-minutes."]}}